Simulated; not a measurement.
{"title": "Electromigration: the electrons' wind on Si as it jumps into a vacancy of TaSi2", "method": "Plane-wave PAW DFT, at 570 eV with a Fermi–Dirac smearing of 0.1 eV and no spin–orbit coupling, in a cell of 162 sites at the cold lattice. r²SCAN relaxed this named jump's ends, from shaken starts, and its path, by a nudged elastic band of five images that also tried three routes to the side, and searched its start and top for lower electronic states. Other routes through the crystal weren't searched here. On a spline through that band, and with no further relaxation, 9 images (half of them by symmetry) gave self-consistent Hamiltonians on 4×4×4 k-points, which the program projected on s, p and d orbitals on 2×2×2. The highest energy is that of a parabola through the top three. The wind is from our own script, and not from that program. It sets each Hamiltonian into the infinite crystal, solves for the scattered waves at the Fermi level (broadened by 0.06 eV) to all orders, fills them as a current would with one relaxation time for all, and sums their work on the atom and its yielding neighbours. Between images it interpolates the Hamiltonians by a cubic, and takes more points of that wherever the force peaks. PBEsol, RPBE and LAK take the same path, scaled to each one's own volume of the crystal, and start from the same spin state. This is a jump in the bulk, whereas atoms in a thin line mostly move along its boundaries and faces. LAK's energies aren't given.", "our tests": "From cells of 64 sites to ones of 108 or 125, r²SCAN's K changed by 1 to 11% for the own atoms of Al, Cu and Mo, by 9 µΩ·cm (over half of a value near zero) for Rh's, and by 40% for Ni in NiAl. From about 100 sites to twice as many, it changed by 7% for that jump and by 4% for one of Al in CuAl2. Twice as many images changed it by 2% or less for Mn in Cu and Nb in Al3Nb, by 3 and 12 µΩ·cm (17% and nearly all, of values near zero) for Ir in IrAl and Rh in RhSi, and by 6 to 48% for Co in Cu, Rh, Ir, W and Co2Si, whose electronic state seems to switch on the way. A band of 11 images changed it by at most 5% in five crooked jumps, and twice the broadening raised Mo's by 11%. On unrelaxed jumps in PBEsol, a rough second route through the program's own linear response gave the force at the top within about 15% in Cu and Al and 35% in Mo. The single relaxation time is untested, and matters most where electrons and holes nearly cancel.", "lab check": "This method missed its lab check. Against 14 firmly measured effective charges times resistivities, nearly all in noble or simple metals, the main method had the wrong sign in 1 (sodium, whose cold cell distorted), and erred by a factor of 1.7 on average, with a wrong sign counted as tenfold. Against 14 less certain ones it had the wrong sign in 4, and the factor was 3.3. In transition metals its sign was wrong in 3 of 4. Most measurements include the direct force, and laboratories differ severalfold. We found none for Ru, Mo, Rh, Ir, W or a compound.", "host": {"formula": "TaSi2", "structure": "C40", "space group": "P6_222 (180)", "a, b and c in r²SCAN, Å": [4.776, 4.776, 6.56]}, "jump": {"sites": "from the Si site to another", "length, Å": 2.83, "in units of a, b and c": [0.32, -0.37, 0.0], "its path, in r²SCAN": "With its copies this jump leads only along chains."}, "result": {"about": "K is the current's work over the whole jump, divided by the jump's length, the charge e and the current density. It's negative where the atom is pushed along the electrons' flow, towards the anode, and K over the metal's resistivity is the wind's part of this jump's effective charge Z*. The field's direct force isn't in it. An element's measured Z* combines all the jumps that carry it through the crystal, and a solute's also has the flow of vacancies around it.", "the wind's coefficient K, in µΩ·cm, for a current along the jump": {"r²SCAN": -19, "PBEsol": -20, "RPBE": -22, "LAK": -22}, "K with the Fermi level 0.05 eV lower and higher, in r²SCAN": [-27, -16], "direction": "The direction is uncertain, as a value lies within 20 µΩ·cm of zero or changes sign with the Fermi level. K's real sign may be the opposite, since this method often had the wrong sign against the few, uncertain measurements in transition metals.", "the size of its mean force at 10 MA/cm², in r²SCAN, eV/µm": 0.019, "the highest energy over the start, with no current, eV": {"r²SCAN": 0.5, "PBEsol": 0.54, "RPBE": 0.47}, "rates": {"about": "The common logarithm of (kT/h) exp(−E/kT), per second, for this jump once the vacancy is there, with the highest energy as E. The prefactor is assumed, so it may be a power of ten or two off. In our tests, larger cells changed such barriers by up to 7%, or by up to about 2.5 powers of ten at 105 °C.", "105 °C": {"r²SCAN": 6.2, "PBEsol": 5.7, "RPBE": 6.6}, "400 °C": {"r²SCAN": 9.4, "PBEsol": 9.1, "RPBE": 9.6}}}, "along the path, in r²SCAN": {"the atom's progress along the jump at each image, Å": [0.15, 0.44, 0.76, 1.08, 1.41, 1.74, 2.06, 2.38, 2.68], "energy at each image, eV": [0.0, 0.16, 0.4, 0.49, 0.49, 0.49, 0.4, 0.16, 0.0], "K in each stretch between images, µΩ·cm": [-24, -15, -18, -27, -26, -18, -16, -24], "its nearest atoms in r²SCAN, Å": {"at the start": ["1 Si at 2.49", "1 Ta at 2.57", "1 Si at 2.61", "1 Ta at 2.63", "1 Si at 2.70", "1 Ta at 2.70", "1 Ta at 2.76", "1 Ta at 2.86", "1 Si at 2.87"], "at the top": ["1 Si at 2.36", "1 Si at 2.46", "1 Ta at 2.52", "1 Ta at 2.54", "1 Ta at 2.58", "1 Ta at 2.81"]}, "the whole defect's resistivity, µΩ·cm per at.%": {"by our script, with Ziman's formula, along the jump": {"at the start": 53.7, "at the middle image": 57.1}, "at the start, as a mean over directions": {"by that formula": 45.6, "by the program's own solver, in r²SCAN": 46.8}}}, "series": ["The electrons' wind on the host atoms in conductors for wiring"], "structures, in r²SCAN": {"crystal": {"primitive vectors, Å": [[4.7755, 0.0, 0.0], [-2.3878, 4.1357, 0.0], [0.0, 0.0, 6.5604]], "atoms, Å": ["Ta -1.1939 2.0679 1.0934", "Ta 1.1939 2.0679 5.467", "Ta 2.3878 0 3.2802", "Si 2.3878 2.8239 3.2802", "Si -1.2517 3.4798 5.467", "Si 1.2517 3.4798 1.0934", "Si 0 1.3119 3.2802", "Si 3.6394 0.6559 5.467", "Si 1.1361 0.6559 1.0934"], "supercell, in primitive vectors": [[0, 0, -2], [0, -3, 0], [-3, -3, 0]]}, "the jump's two sites, Å": [[2.3878, 2.8239, 3.2802], [4.7755, 1.3119, 3.2802]], "the atom and its nearest at the start, from its first site": ["Si 0.121 -0.085 0.016", "Si 1.185 0.603 2.164", "Ta 1.176 -0.762 -2.23", "Si -1.119 0.649 -2.166", "Ta -1.195 -0.753 2.189", "Si -0.006 2.608 -0.003", "Ta 2.388 1.385 0", "Ta -0.04 -2.836 0.002", "Ta -2.383 1.306 0.001", "Si -2.379 -1.498 -0.003", "Si 1.298 -2.13 2.105", "Si 1.127 1.965 -2.192", "Si -1.127 1.959 2.185", "Si -1.252 -2.168 -2.192", "Si 3.59 0.603 -2.164", "Si 1.275 -3.443 -2.148", "Ta 3.6 -0.762 2.23", "Ta 1.2 3.374 2.18", "Si -1.237 -3.475 2.2", "Ta -1.201 3.383 -2.188", "Ta -3.587 -0.757 -2.188"], "the atom and its nearest at the top, from its first site": ["Si 0.942 -0.632 0.337", "Si 1.135 0.72 2.256", "Si 1.289 -2.205 2.196", "Ta -0.047 -2.925 0.006", "Ta 2.429 1.405 0.011", "Ta 1.19 -0.76 -2.23", "Ta -1.163 -0.755 2.192", "Ta 3.549 -0.748 2.202", "Si -0.009 2.577 -0.01", "Si -2.317 -1.447 -0.012", "Si -1.087 0.62 -2.098", "Si 1.119 1.946 -2.169", "Si -1.228 -2.152 -2.176", "Si 2.401 -4.085 -0.012", "Si -1.127 1.941 2.152", "Si 1.275 -3.455 -2.161", "Si 4.679 -0.083 -0.017", "Si 3.474 -2.133 -2.094", "Si 3.603 0.623 -2.169", "Ta -2.431 1.332 -0.004"]}, "run_times": ["r²SCAN relaxation of the perfect crystal (9 atoms): 12 s on 8 vCPUs (AMD EPYC).", "r²SCAN relaxations and nudged elastic band in the DFT code, in which at least one calculation stopped for want of memory (161 atoms): 3,315 s on 16 vCPUs (AMD EPYC).", "r²SCAN relaxations and nudged elastic band in the DFT code (161 atoms): 223 s on one H200.", "r²SCAN single points along a jump, with their models in local orbitals, in the DFT code (161 atoms): 9,114 s on 32 vCPUs (Intel Xeon).", "PBEsol stresses of the perfect crystal, for its volume, in the DFT code (9 atoms): 28 s on 8 vCPUs (AMD EPYC).", "PBEsol single points along a jump, with their models in local orbitals, in the DFT code (161 atoms): 9,016 s on 32 vCPUs (Intel Xeon).", "RPBE stresses of the perfect crystal, for its volume, in the DFT code (9 atoms): 27 s on 8 vCPUs (AMD EPYC).", "RPBE single points along a jump, with their models in local orbitals, in the DFT code (161 atoms): 4,854 s on 32 vCPUs (Intel Xeon).", "LAK stresses of the perfect crystal, for its volume, in the DFT code (9 atoms): 35 s on 8 vCPUs (AMD EPYC).", "LAK single points along a jump, with their models in local orbitals, in the DFT code (161 atoms): 3,405 s on 32 vCPUs (AMD EPYC).", "r²SCAN residual resistivity in the DFT code (161 atoms): 747 s on 16 vCPUs (AMD EPYC)."]}